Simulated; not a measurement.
{"material": "amorphous Si₆₆N₃₄ at 2.391 g/cm³", "family": "covalent amorphous films", "design": {"base": "Si", "second": "N", "second_percent": 34, "third": null, "third_percent": 0, "fourth": null, "fourth_percent": 0, "packing": 90}, "nominal_atomic_percent": {"N": 34.0, "Si": 66.0}, "method": "One cell of this glass, which learned potentials quenched from the melt and DFT then relaxed. One cell's values scatter about the glass's. Springs hindered gas molecules from forming while it was hot, and where there is Si they also hinder any O from bonding to C or H. The density is an input. So fast a quench leaves far more dangling bonds than a real film has, and the composition may really crystallise or unmix. VASP then calculated the cells in r²SCAN+rVV10 at one k-point, without spin. A cell counts as relaxed if no force is over 0.15 eV/Å. A learned potential proposes how the ions follow a strain or a field, and directions in which it slides are pinned. That can leave one cell's modulus a fifth too high. The moduli are Voigt's averages, an upper bound. Neighbours are counted within 0.4 Å of the sum of their covalent radii but not across four-membered rings, and their means are over the atoms other than hydrogen. The mean bond length averages each kind of bond's median, and leaves out bonds to hydrogen. The formation energy is from the elements' crystals and molecules, whose runs had their own cutoff and k-meshes, with no correction. The electrons' responses are plain r²SCAN's. The spectrum is of independent electrons on a finer mesh, with the empty bands raised by HSE06's shift. The index is at 633 nm, from ε∞ in a finite field, with that spectrum's dispersion. A defect's absorption can pull a cell's index below √ε∞.", "check_against_measurements": {"summary": "Against measurements on deposited films, at their measured densities, this method's mean error, and its root-mean-square error in a change, were: Young's modulus 15% high and 31% (9 cases, and 4 with no value); index 31% high and 76% (10 cases, and 7 with no value); dielectric constant κ 4% low and 23% (13 cases, and 1 with no value). Over amorphous materials of all sorts, they were 1% high and 2% for 50 bond lengths, and 1% high and 13% for 53 coordination numbers. The index did no better than predicting no change. No formation energy or thermal conductivity was compared.", "properties": {"Young's modulus": {"bar": "missed, with an error in a change of 31%, against a bar of 22% and 143% for predicting no change", "least_change_taken_as_resolved": "37%"}, "dielectric constant κ": {"bar": "missed, with an error in a change of 23%, against a bar of 15% and 40% for predicting no change", "least_change_taken_as_resolved": "27%"}, "mean bond length": {"bar": "missed, with an error in a change of 2.7% among films, against a bar of 2% and 22% for predicting no change", "least_change_taken_as_resolved": "4%"}, "mean coordination number": {"bar": "missed, with an error in a change of 13% (15% among films), against a bar of 10% and 69% for predicting no change", "least_change_taken_as_resolved": "17%"}}, "failed": {"refractive index": "an error in a change of 76%, against a bar of 3.5% and 18% for predicting no change"}}, "atoms_in_the_cell": {"N": 34, "Si": 66}, "density_g_per_cm3": 2.391, "youngs_modulus_gpa": 151.739, "mean_coordination": 3.6, "mean_bond_length_angstrom": 2.036, "formation_energy_ev_per_atom": -0.469, "pressure_gpa": -4.688, "bulk_modulus_gpa": 86.952, "shear_modulus_gpa": 62.746, "hse06_gap_between_levels_at_gamma_ev": 0.561, "failures": ["It gave no response to a field. Its gap in r²SCAN is under 0.25 eV, which is too narrow for a finite field."], "structure_from_the_learned_potential": {"cubic_cell_side_angstrom": 11.74, "positions_angstrom": {"N": [[8.158, 5.738, 0.193], [8.294, 8.502, 11.676], [1.299, 7.847, 9.067], [0.19, 10.397, 9.372], [5.786, 7.088, 11.708], [5.207, 7.493, 2.821], [0.91, 6.633, 11.622], [1.972, 9.516, 11.428], [4.235, 7.878, 9.345], [7.844, 9.037, 2.802], [1.165, 9.722, 4.583], [11.451, 0.455, 4.731], [11.543, 1.841, 2.249], [7.146, 9.877, 5.305], [1.255, 8.399, 2.075], [4.784, 9.768, 11.181], [10.004, 9.604, 4.746], [9.342, 5.755, 7.993], [11.329, 10.558, 2.473], [7.304, 7.299, 9.35], [1.572, 1.166, 9.385], [3.292, 0.385, 11.197], [8.765, 8.165, 6.843], [3.475, 7.468, 0.497], [2.9, 10.34, 9.065], [11.623, 8.925, 6.942], [10.082, 8.244, 9.301], [1.387, 11.276, 6.911], [1.828, 2.586, 0.329], [2.842, 8.766, 6.862], [7.149, 7.094, 4.779], [11.026, 9.215, 0.112], [5.808, 8.082, 7.038], [0.505, 0.087, 0.057]], "Si": [[4.419, 4.994, 6.057], [1.725, 1.117, 11.17], [8.407, 10.095, 4.101], [0.988, 6.311, 9.872], [10.526, 5.226, 9.211], [5.711, 10.891, 5.611], [2.457, 5.79, 4.689], [6.965, 7.531, 3.108], [1.874, 7.97, 0.521], [8.582, 4.612, 6.79], [3.913, 7.705, 4.045], [4.469, 1.655, 10.684], [10.553, 3.977, 5.346], [0.127, 2.81, 6.918], [8.148, 11.666, 10.42], [5.692, 7.217, 8.554], [7.235, 8.298, 6.028], [7.527, 2.684, 7.88], [4.665, 5.051, 8.411], [10.625, 1.758, 3.815], [3.289, 10.469, 10.748], [11.597, 8.835, 8.663], [4.677, 0.512, 3.875], [0.946, 0.894, 5.882], [4.448, 8.855, 6.119], [0.434, 10.243, 11.078], [11.399, 6.262, 4.798], [8.874, 1.975, 9.659], [9.827, 5.801, 11.346], [10.309, 8.346, 5.933], [4.443, 2.658, 6.392], [2.251, 9.196, 3.263], [6.716, 5.418, 5.211], [4.436, 4.385, 1.942], [1.389, 9.614, 6.289], [8.554, 0.585, 3.227], [9.011, 0.043, 0.938], [11.245, 0.281, 1.442], [5.239, 2.763, 8.618], [6.684, 1.835, 3.785], [10.855, 2.987, 9.063], [6.481, 1.444, 6.118], [6.679, 4.151, 3.098], [10.531, 6.662, 2.593], [3.349, 3.475, 11.661], [9.902, 8.158, 11.068], [4.56, 8.083, 11.039], [2.704, 4.672, 9.683], [7.79, 9.65, 1.154], [1.398, 2.837, 8.865], [4.728, 6.656, 1.361], [7.378, 7.102, 11.15], [11.385, 10.556, 4.177], [8.829, 7.378, 8.386], [8.169, 5.797, 1.981], [3.871, 10.756, 2.39], [6.323, 0.82, 11.641], [5.596, 10.502, 0.816], [8.15, 2.191, 0.198], [2.557, 3.796, 3.359], [1.514, 11.338, 8.635], [0.872, 3.177, 1.687], [11.329, 8.902, 1.831], [2.923, 1.836, 4.819], [11.699, 5.459, 0.92], [2.828, 8.64, 8.621]]}}, "structure_relaxed_by_dft": {"cubic_cell_side_angstrom": 11.74, "positions_angstrom": {"N": [[8.169, 5.722, 0.198], [8.303, 8.48, 11.671], [1.297, 7.846, 9.065], [0.201, 10.398, 9.375], [5.79, 7.08, 11.723], [5.203, 7.501, 2.831], [0.912, 6.637, 11.636], [1.986, 9.515, 11.441], [4.232, 7.88, 9.353], [7.826, 9.046, 2.811], [1.172, 9.742, 4.585], [11.454, 0.467, 4.737], [11.544, 1.836, 2.262], [7.156, 9.886, 5.312], [1.252, 8.405, 2.086], [4.809, 9.759, 11.161], [10.005, 9.614, 4.75], [9.331, 5.74, 7.957], [11.325, 10.554, 2.476], [7.304, 7.267, 9.351], [1.618, 1.174, 9.416], [3.311, 0.375, 11.234], [8.764, 8.166, 6.848], [3.484, 7.48, 0.524], [2.901, 10.349, 9.079], [11.632, 8.927, 6.939], [10.09, 8.221, 9.294], [1.382, 11.29, 6.92], [1.851, 2.571, 0.372], [2.852, 8.789, 6.871], [7.127, 7.11, 4.794], [11.045, 9.181, 0.107], [5.805, 8.104, 7.061], [0.517, 0.074, 0.079]], "Si": [[4.414, 4.973, 6.085], [1.738, 1.11, 11.206], [8.412, 10.115, 4.099], [0.977, 6.307, 9.868], [10.516, 5.187, 9.18], [5.721, 10.901, 5.564], [2.477, 5.784, 4.711], [6.955, 7.548, 3.124], [1.88, 7.972, 0.533], [8.551, 4.599, 6.779], [3.918, 7.721, 4.06], [4.492, 1.647, 10.691], [10.549, 3.948, 5.336], [0.091, 2.806, 6.953], [8.246, 11.654, 10.348], [5.681, 7.188, 8.555], [7.231, 8.311, 6.049], [7.462, 2.691, 7.874], [4.634, 5.069, 8.433], [10.619, 1.758, 3.814], [3.307, 10.464, 10.754], [11.597, 8.836, 8.663], [4.656, 0.569, 3.798], [0.949, 0.909, 5.892], [4.454, 8.863, 6.124], [0.44, 10.236, 11.084], [11.354, 6.265, 4.811], [8.78, 2.052, 9.655], [9.827, 5.771, 11.315], [10.307, 8.346, 5.936], [4.439, 2.623, 6.395], [2.244, 9.204, 3.268], [6.702, 5.428, 5.22], [4.446, 4.382, 1.936], [1.39, 9.628, 6.292], [8.577, 0.59, 3.189], [8.998, 0.015, 0.922], [11.208, 0.276, 1.436], [5.194, 2.793, 8.63], [6.705, 1.832, 3.728], [10.813, 2.928, 9.064], [6.468, 1.47, 6.039], [6.672, 4.151, 3.086], [10.511, 6.673, 2.589], [3.368, 3.461, 11.68], [9.908, 8.137, 11.063], [4.563, 8.077, 11.048], [2.694, 4.674, 9.711], [7.836, 9.652, 1.148], [1.361, 2.848, 8.914], [4.735, 6.653, 1.366], [7.377, 7.085, 11.151], [11.382, 10.568, 4.18], [8.824, 7.364, 8.385], [8.145, 5.798, 1.983], [3.899, 10.772, 2.334], [6.39, 0.803, 11.543], [5.652, 10.52, 0.764], [8.188, 2.22, 0.213], [2.548, 3.794, 3.375], [1.525, 11.353, 8.645], [0.865, 3.176, 1.697], [11.321, 8.906, 1.835], [2.914, 1.832, 4.81], [11.685, 5.478, 0.92], [2.832, 8.644, 8.633]]}}, "run_times": ["melt and quenches on learned NEPs in LAMMPS, and an anneal on PET-MAD-S 1.6, 6 runs (100 atoms): 2,587 to 3,400 s each on 4 vCPUs (Intel Xeon).", "r²SCAN+rVV10 relaxation in VASP, 6 runs (100 atoms): 440 to 1,221 s each on 16 vCPUs (AMD EPYC, Intel Xeon).", "r²SCAN response to a field in VASP, 3 runs (100 atoms): 2,255 to 2,435 s each on 16 vCPUs (AMD EPYC).", "r²SCAN response to a field in VASP (again, by damped steps, as the Born charges had missed their sum rule), 2 runs (100 atoms): 4,104 to 5,099 s each on 16 vCPUs (AMD EPYC, Intel Xeon).", "r²SCAN+rVV10 force constants in VASP, 3 runs (100 atoms): 830 to 1,089 s each on 16 vCPUs (AMD EPYC).", "r²SCAN+rVV10 elastic constants in VASP, 6 runs (100 atoms): 748 to 1,841 s each on 16 vCPUs (AMD EPYC, Intel Xeon).", "HSE06 levels in VASP, 4 runs (100 atoms): 105 to 168 s each on 16 vCPUs (AMD EPYC, Intel Xeon).", "r²SCAN optical spectrum in VASP, 4 runs (100 atoms): 417 to 746 s each on 16 vCPUs (AMD EPYC, Intel Xeon).", "r²SCAN response to a field in VASP, with no result: 103 s on 16 vCPUs (AMD EPYC)."]}